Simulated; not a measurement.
{"formula": "RuAl2", "space_group": "Fddd", "property": "point defect", "of": {"defect": "Al vacancy"}, "method": {"name": "HSE06 supercell at one k-point, with the atoms held where r²SCAN left them after a search in PBEsol, and corrected for its size", "program": "VASP 6.6.1, with our DFT code for the band gap and the permittivities, and pydefect 0.10.1 for the correction", "known_error": "This sort of defect wasn't checked systematically, but donors' levels deeper than 0.1 eV were 0.3 eV from measured ones on average, and anion vacancies' 0.5 eV."}, "notes": ["Charges from +3 to −3 were calculated, in a supercell of 72 atoms whose images lie 9.9 Å apart. There, at one mean-value k-point, away from Γ, VASP relaxed ten defect structures with PBEsol, and then, with r²SCAN, the best at each charge that the defect held. A relaxation stops, often at its first step in the second functional, once it is predicted to gain under 4 meV more in the first or 8 meV in the second, and that gain is counted. One that runs out of steps may have up to 50 meV left. The size correction (after Kumagai and Oba) uses a static permittivity of 31 to 59 by axis.", "This method can miss carriers that trap themselves on low-spin Co in its oxides, so it may miss one on Ru here, and a shallow level may in truth be deep.", "A shallow level's depth isn't the hybrid's own, since the model takes its mass and permittivity from the study in r²SCAN.", "The remaining notes are on the crystal's structure and ground state.", "In an intermetallic compound, boride, carbide or silicide of a transition metal, the gap in r²SCAN can be too wide as well as too narrow."], "caution": "Some of these results are doubtful; see the notes after them.", "values": {"host_band_gap_eV": 0.59, "stable_charges": [0, -1, -2, -3], "transition_levels": [{"charges": "0/-1", "above_valence_band_eV": 0.0, "below_conduction_band_eV": 0.59, "kind": "shallow acceptor"}, {"charges": "-1/-2", "above_valence_band_eV": 0.0, "below_conduction_band_eV": 0.59, "kind": "shallow acceptor"}, {"charges": "-2/-3", "above_valence_band_eV": 0.02, "below_conduction_band_eV": 0.57, "kind": "shallow acceptor"}]}, "structure": {"origin_choice": 2, "cell": {"a": 4.707, "b": 7.979, "c": 8.783}, "sites": [["Ru", "8a", 0.125, 0.125, 0.125], ["Al", "16f", 0.125, 0.454, 0.125]], "relaxed_in": "r²SCAN", "starting_structure": "a calculated one from the Materials Project"}, "ground_state": {"method": "r²SCAN", "program": "our DFT code", "energy_above_hull_meV_per_atom": 0, "magnetic_order": "none"}, "notes_on_the_results": {"notes": ["VASP then ran HSE06 on two of the defect's structures and on the perfect cell, with the atoms held. Those are the states that were stable in r²SCAN or might become so, and the hybrid hasn't tested any other charge. The valence-band top is the perfect cell's highest level, moved by r²SCAN's step from its k-point to the true top, and the gap of 0.6 eV is HSE06's by our DFT code.", "As the Fermi level rises through the gap, the defect's charge goes from 0 to −1, then −2, then −3. (0/−1) is shallow: no deeper state of its hole was found, and a hydrogen-like model with a calculated band mass of 0.23 free-electron masses binds it by under 0.01 eV. (−1/−2) is shallow: no deeper state of its hole was found, and a hydrogen-like model with a calculated band mass of 0.23 free-electron masses binds it by under 0.01 eV. (−2/−3) is shallow: no deeper state of its hole was found, and a hydrogen-like model with a calculated band mass of 0.23 free-electron masses binds it by roughly 0.016 eV. No positive state was found to be stable in the gap.", "Counting from the valence-band top, the study from r²SCAN's energies, in the same gap, has (0/−1) shallow, under 0.01 eV from the valence-band top by a hydrogen-like model; (−1/−2) shallow, under 0.01 eV from the valence-band top by a hydrogen-like model; (−2/−3) shallow, about 0.016 eV from the valence-band top by a hydrogen-like model.", "At a charge of −3, its 5 nearest Ru (at first 2.57 to 2.72 Å away) move about 0.1 Å outwards, and its 5 nearest Al (at first 2.60 to 2.73 Å away) move about 0.25 Å inwards.", "In HSE06 some of the charge is in a band at a charge of −2, so that state is left out.", "These further numbers aren't settled. A state at a charge of −2 isn't counted, since some of the charge is in a band. If it is counted, then by HSE06's own states, at −2 and −3, (−2/−3) lies 0.08 eV inside the valence band. The energy of so spread a hole depends on the cell. At its one k-point, the perfect crystal's highest filled level lies 0.55 eV below the valence-band top, and the hole gains up to 0.13 eV by exchange with itself."]}, "run_times": {"this_property": ["Our DFT code, r²SCAN single point (6 atoms, 5×5×5 k-mesh): 5 s on 4 vCPUs (AMD EPYC).", "Our DFT code, HSE06 single point with band energies (6 atoms, 180 k-points, bands at 7 k-points): 73 s on 16 vCPUs (AMD EPYC).", "Our DFT code, r²SCAN single point with band energies (6 atoms, 256 k-points, bands at 4 k-points): 7 s on 4 vCPUs (AMD EPYC).", "Our DFT code, r²SCAN DFPT Γ-point phonons, permittivity and Born charges with their ground state (6 atoms, 256 k-points, further k-points of its own for the field's response): 17 s on 16 vCPUs (AMD EPYC).", "pydefect, finite-size charge corrections, 13 runs: 2 to 4 s each on 4 vCPUs, summing to 37 s.", "Its runs, timed or not, include those on the perfect crystal, and the semilocal search for the defect's structures."]}}